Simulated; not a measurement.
{"formula": "Na2Ga2GeSe6", "space_group": "Fdd2", "property": "large polarons", "method": {"name": "r²SCAN+rVV10, by Fröhlich's model and Feynman's solution of it, from the band masses, the Born charges and the vibrations at Γ, with the response to a field in r²SCAN", "program": "dft", "known_error": "In our tests on six simple semiconductors and halides, the electrons' coupling lay within 20% of the value that follows from measurements in five (listed by Devreese, arXiv:cond-mat/0004497) and was half of it in CuCl (whose measured phonon we took from memory), and holes, edges of d or f bands and compounds of Pb, Bi or Po weren't tested."}, "notes": ["Spin–orbit coupling is left out. Where an edge is made of the levels of Se, other than s levels, it can change that carrier's mass severalfold, and the other values change with the mass.", "Masses are in electron masses, at the polar phonons' energy from each band edge, and α is the Fröhlich coupling. The model leaves out short-range forces, which can trap a carrier whatever its α.", "Here k is in the reciprocal vectors of the cell that is given.", "The remaining notes are on the crystal's structure and ground state.", "The gap in r²SCAN+rVV10 is typically 20 to 30% too narrow, by our tests."], "values": {"electron_frohlich_coupling": 1.07, "electron_polaron_binding_meV": 24, "electron_polaron_mass_m_e": 0.31, "hole_frohlich_coupling": 2.01, "hole_polaron_binding_meV": 44, "hole_polaron_mass_m_e": 1.2, "mean_longitudinal_polar_phonon_meV": 22}, "structure": {"cell": {"a": 13.199, "b": 23.62, "c": 7.531}, "sites": [["Na", "16b", 0.084, 0.2042, 0], ["Ga", "16b", 0.1112, 0.1164, 0.538], ["Ge", "8a", 0, 0, 0.2481], ["Se", "16b", 0.0459, 0.4223, 0.5705], ["Se", "16b", 0.0621, 0.3594, 0.0773], ["Se", "16b", 0.1078, 0.2716, 0.6759]], "relaxed_in": "r²SCAN+rVV10", "starting_structure": "a calculated one from the Materials Cloud three-dimensional crystals database, as copied in the data set Massive Atomic Diversity"}, "ground_state": {"method": "r²SCAN+rVV10", "program": "dft", "energy_above_hull_meV_per_atom": 0, "magnetic_order": "none"}, "notes_on_the_results": {"notes": ["ε∞ is 5.21 and ε₀ is 9.07, and 1/ε∞ − 1/ε₀, as a mean over directions, is 0.0803. The longitudinal polar modes that screen most lie between 7 and 37 meV. One mean stands for them only roughly.", "Electrons, at Γ: the conductivity mass is 0.26, and α uses ⟨√m⟩² = 0.26. Summed over the polar modes, α is 1.07, and with a mean phonon of 22 meV the length √(ħ/2mω) is 26.0 Å. The polaron is bound by 23.7 meV, and its mass is 0.31. Another valley at a point near k = (0, 0, 0.42), 0.12 eV further from the gap, is left out.", "Holes, at Γ: the conductivity mass is 0.77, and α uses ⟨√m⟩² = 0.86. Summed over the polar modes, α is 2.01, and with a mean phonon of 22 meV the length √(ħ/2mω) is 14.3 Å. The polaron is bound by 44.4 meV, and its mass is 1.2. With the band's anisotropy, the coupling is taken to add to the polaron's mass as α = 2.29 would in a round band. By direction and band, the masses run from about 0.50 to 2.6 or more, so one mass stands for them only roughly. Another valley at a point near k = (0.8, 0, 0), 0.11 eV further from the gap, is left out."]}, "run_times": {"this_property": ["r²SCAN+rVV10 finite-difference Γ-point phonons with their ground state (22 atoms, 24 k-points): 6.2 min on 16 vCPUs (Intel Xeon).", "r²SCAN DFPT permittivity and Born charges with their ground state (22 atoms, 24 k-points, further k-points of its own for the field's response): 82 s on 16 vCPUs (Intel Xeon).", "r²SCAN+rVV10 single point with band energies, 5 runs (22 atoms, 15 k-points): from 6 s (bands at 8 k-points) to 52 s (bands at 56 k-points) on 16 vCPUs, summing to 83 s.", "r²SCAN+rVV10 single point with band energies, 2 runs (22 atoms, 15 k-points): 13 s (bands at 4 k-points) and 15 s (bands at 7 k-points) on 4 vCPUs (AMD EPYC).", "Together these used 2.4 vCPU-hours."]}}